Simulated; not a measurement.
{"title": "H• breaking the Si–Si dimer bond of (*Ge)(*Si)(*SiH)SiH, on Si(100)-(2×1), with one H on each dimer atom", "sort": "a radical's attack on a dimer bond", "process": "chemical etching, by neutral molecules or atoms in a vacuum, with no ions, light or solvent", "equation": "(*Ge)(*Si)(*SiH)SiH + H(g) → (*Ge)(*Si)SiH₂ + *SiH•", "notation": "A star marks an atom that is bound to the rest of the solid, a dot a dangling bond, and (g) one molecule or atom in the gas.", "surface": "Si(100)-(2×1), with one H on each dimer atom. Ge took the place of one of the Si atoms that bind the reacting atom to the solid.", "molecules": ["H, hydrogen atom"], "series": [{"series": "A radical breaks one of a surface atom's bonds (the etchant: H; the surface: Si(100)-(2×1), with one H on each dimer atom; the site: 1; the atom's end groups: H; the atom's bonds to the solid: 3; the atom that the radical attacks: the reacting one; the atom's replaced neighbours: 1 Ge; the kind of bond: one to the solid)", "what_changes": "the bond", "here": "to *SiH (a dimer bond)"}, {"series": "A radical breaks one of a surface atom's bonds (the etchant: H; the surface: Si(100)-(2×1), with one H on each dimer atom; the site: 1; the atom's end groups: H; the atom's bonds to the solid: 3; the atom that the radical attacks: the reacting one; the kind of bond: one to the solid)", "what_changes": "the atom's replaced neighbours, and where an atom has unlike bonds the one that breaks", "here": "1 Ge, bond to *SiH (a dimer bond)"}], "method": {"slab": "The slab was cut from the bulk crystal, with 7 atomic layers and an H-capped back. The lowest 2 layers and their H are held. For this record DFT relaxed all but the 32 held atoms of the slab's 80 (GeSi₅₅H₂₄), in a periodic cell of 10.87 by 10.87 Å at 90° (1.18 nm²) that is 25 Å high.", "dft": "Plane-wave PAW DFT, with a cutoff of 510 eV (around which the plane waves fade out), a 2×2 mesh of k-points shifted from Γ by 0.5 and 0.5 of a step, Gaussian smearing of 0.01 eV and a dipole correction. Each gas is one molecule in a box, at the same cutoff. Structures were converged on r²SCAN+rVV10's own forces, to 0.03 eV/Å unless a doubt says otherwise, by our optimiser, in which a learned potential only chooses the next point. Each energy is then a single point with a search for lower electronic states, magnetic ones included. The values in HSE06-D3(BJ), rev-vdW-DF2, RPBE and ωB97M-V are such single points on r²SCAN+rVV10's structures, and not those methods' own minima or saddles. RPBE has no dispersion term, so can put a state that dispersion binds, as it does a large adsorbed molecule, far too high.", "search": "Paths were searched with the potential PET-MAD (PET-MAD-S 1.6, learned from r²SCAN without spin), with D3(BJ) added. From 1 choice of reacting atoms it relaxed 99 poses with the bonds half made, tried to climb from 7 of them to saddles, and drove the bonds from 10 other starts, and found 6 paths, repeats included. The lowest paths, if any, were then tried in DFT. A lower path, or another reaction altogether, may exist. Any barrier between the gas and the path's start wasn't searched for in DFT. Beside those counts, a second search from 26 new starts, with another learned potential, offered DFT no further path. Paths that begin after some other reaction were refused. The lowest product was also sought by a second search, from new starts. Products with no other broken bond were also sought from every side of the bond. The searches for paths gave DFT none of this step. In a further try DFT led the etchant to the bond along 5 open lines, which PET-MAD had helped to choose. On a line, one of the etchant's atoms was held near points 0.2 Å apart while the rest relaxed roughly, and was then let go. Saddles were sought freely from the humps of any line that ended as asked. Of 5 starts, 2 gave the step's new bonds with no other change, and 3 took the etchant to another atom or bond. The path that is given came from that try.", "clusters": "A value “on a cluster” is the slab's in ωB97M-V, plus the named method's less ωB97M-V's on H15GeSi8, which is cut from each structure around the reacting atoms, with H on its 12 cut bonds. A gas is its own cluster. Those runs are the DFT code's, all-electron and scalar-relativistic, with the functionals in x2c-TZVPPall with added diffuse functions, and with no counterpoise correction. CCSD(T) is on restricted Hartree–Fock orbitals, with a frozen core and frozen natural orbitals, in x2c-TZVPPall, and MP2 adds the step to x2c-QZVPPall with diffuse functions, without extrapolating. Whatever the cluster leaves out, such as most of a molecule's binding by dispersion, stays the hybrid's. As a test of the cut, the change from r²SCAN+rVV10 to ωB97M-V in the reaction energy differs by 0.01 eV between cluster and slab, or 1% of that value.", "zero_point_terms": "They are harmonic, from the vibrations of 9 atoms at and around the reacting bonds, with all the others held.", "warnings": "The optimiser's points go through the program's interface for dynamics, which can warn of a trajectory's energy whenever the search jumps to an unrelated structure. A real change of electronic state at a given structure shows against its single point, and is then listed as a doubt."}, "known_errors": ["For five abstractions of H from silanes and germane by H or Br atoms in the gas, whose measured activation energies are 0.03 to 0.22 eV, r²SCAN+rVV10 and HSE06-D3(BJ) gave no barrier, and CCSD(T) on r²SCAN+rVV10's paths was 67% too low, so all missed our mark. The highest step of one atom's removal didn't predict the measured activation energies of eight whole etches of Si and SiO₂, and missed our mark. Three of those, all by halogens or their atoms, had a stage for which no path to a stable product was found, and the other five were off by 0.8 eV on average (about 80%).", "In a random 44 steps with a whole barrier, a harder search from another seed moved that by a mean 0.04 eV (3%), and lowered no highest saddle by over 0.05 eV, but in two it found only a barrier 0.3 or 0.5 eV (5 or 48%) higher. Of eight with a partial or stray path, it lowered one by 1.05 eV (75% of those barriers' mean). Of 11 with no barrier, it gave a saddle in one. ", "Energies are electronic ones, extrapolated to no smearing, with no zero-point, thermal or entropy terms and no spin–orbit coupling. They hold for this slab and coverage, and the slab's size wasn't varied for this case."], "doubts": ["Semilocal DFT spreads an unpaired electron too widely, which usually lowers a radical's barriers, and can remove them.", "This is the flat monohydride, whereas a wafer that was last cleaned in HF is rougher and richer in H."], "reacting_bonds": {"mechanism_searched": "The radical binds to the reacting Si atom, and the bond parts. An attack on the bond's other atom is another step.", "site_and_mechanism": "directly", "bonds_to_form": ["Si49–H81"], "bonds_to_break": ["Si49–Si52"]}, "outcome": "No barrier was found along this path. DFT followed it to the reacted state. It starts 0.07 eV below the reactants apart, with the gas's nearest atom 2.5 Å from one of the surface's. The etchant was led in along one line, and was let go 1.7 Å from the atom at which it was aimed. From any point to a later one the energy rose by no more than 0.01 eV. A free etchant may well be drawn to another atom first.", "values": [{"quantity": "barrier from the path's start to its end", "definition": "No saddle was found, in r²SCAN+rVV10. The other methods didn't test that.", "eV": {"r²SCAN+rVV10": 0.0}}, {"quantity": "reaction energy", "definition": "The energy of the path's end less that of the reactants apart. It's negative where the step releases energy. The product is the minimum in which this path ends, and may not be the lowest.", "eV": {"r²SCAN+rVV10": -1.31, "CCSD(T) on a cluster": -1.24, "HSE06-D3(BJ)": -1.24, "rev-vdW-DF2": -1.36, "RPBE": -1.09, "ωB97M-V": -1.26}, "agreement": "The slab's 4 methods with dispersion agree on the sign, and span 0.12 eV, or 9% of r²SCAN+rVV10's value. RPBE, without dispersion, has the same sign as r²SCAN+rVV10.", "zero_point_term_to_add_eV": {"r²SCAN+rVV10": 0.17}}], "notes": ["A separate search over sites and conformers found no product of this equation alone that lies more than 0.05 eV below this path's."], "states": {"about": "All of these are r²SCAN+rVV10's, unless a key names another method. An atom's number is its place in the cell, and a bonded neighbour is any atom within about 1.3 times the sum of the covalent radii, which at a saddle can be a mere contact. Energies count from the surface before the step, with any arriving gas far away. Stiff vibrations are the harmonic ones above 1300 cm⁻¹, of the atoms around the reacting bonds alone. Bader's charges are left out where their basins were doubtful, and on a slab with covalent bonds between like atoms, where their signs can mislead. Löwdin's are on another scale, and are too positive by the electrons that their orbitals miss, as their mean shows. Atoms' moments are Hirshfeld's. A slab's gap and edges are those of the whole thin slab at its k-points, surface states and underside included, so they aren't the material's own. Those points omit Γ, so they can overstate even the slab's gap, and serve only to compare states. The dipole is the whole cell's, and is positive where its positive end is on top.", "in_order": [{"state": "the surface before the step", "is": "a minimum", "lengths_Å": {"Si49–Si52": 2.41}, "stiff_vibrations_per_cm": [2155, 2162], "bonded_neighbours_Å": {"Si49": "H73 1.49, Si41 2.35, Si52 2.41, Ge48 2.39", "Si52": "H76 1.49, Si44 2.35, Si43 2.36, Si49 2.41"}, "loewdin_charges_e": {"Si49": 0.18, "Si52": 0.15, "mean of all atoms": 0.04}, "gap_eV": {"r²SCAN+rVV10": 1.68, "HSE06-D3(BJ)": 2.11}, "band_edges_from_the_vacuum_eV": {"r²SCAN+rVV10": {"highest_filled": -5.23, "lowest_empty": -3.54}, "HSE06-D3(BJ)": {"highest_filled": -5.47, "lowest_empty": -3.36}}, "dipole_e_Å": 0.04}, {"state": "the arriving gas", "is": "an atom of H", "bonded_neighbours_Å": {"H81": "none"}, "loewdin_charges_e": {"H81": 0.0, "mean of all atoms": 0.0}, "moments_muB": {"molecule": 1.0, "H81": 1.0}}, {"state": "the path's start", "is": "no minimum, but the outer end of the line along which the etchant was led", "energy_eV": -0.07, "lengths_Å": {"Si49–H81": 3.66, "Si49–Si52": 2.41}}, {"state": "the path's end", "is": "a minimum", "energy_eV": -1.31, "lengths_Å": {"Si49–H81": 1.49, "Si49–Si52": 3.88}, "stiff_vibrations_per_cm": [2151, 2153, 2177], "bonded_neighbours_Å": {"Si49": "H73 1.49, H81 1.49, Si41 2.34, Ge48 2.38", "Si52": "H76 1.49, Si43 2.32, Si44 2.32", "H81": "Si49 1.49"}, "loewdin_charges_e": {"Si49": 0.3, "Si52": 0.13, "H81": -0.07, "mean of all atoms": 0.04}, "moments_muB": {"cell": 1.0, "Si52": 0.61}, "gap_eV": {"r²SCAN+rVV10": 1.36, "HSE06-D3(BJ)": 1.71}, "dipole_e_Å": 0.04}]}, "structures": {"about": "Positions in Å of the reacting groups and the atoms that hold them, with the vacuum along +z. The minima and saddles are r²SCAN+rVV10's. The slab is periodic in its plane, so two bonded atoms may be printed a cell apart.", "the path's start": "Si41 4.16 6.72 13.73; Si43 4.00 1.43 13.73; Si44 6.72 4.15 13.73; Ge48 1.42 4.01 13.75; Si49 3.26 4.94 14.97; Si52 4.94 3.22 14.95; H73 2.89 5.32 16.37; H76 5.33 2.83 16.34; H81 2.50 7.51 17.45", "the path's end": "Si41 4.13 6.76 13.74; Si43 4.02 1.38 13.73; Si44 6.76 4.13 13.73; Ge48 1.40 4.04 13.77; Si49 2.68 5.54 15.11; Si52 5.39 2.76 15.00; H73 3.37 4.85 16.23; H76 6.09 2.06 16.11; H81 1.71 6.51 15.71"}, "run_times": ["r²SCAN+rVV10 relaxation, with the learned potential PET-MAD choosing the steps, 8 runs (80 to 81 atoms): 42 to 460 s each on 16 vCPUs (AMD EPYC, Intel Xeon).", "r²SCAN+rVV10 single point, with a search for lower electronic states, 12 runs (80 to 81 atoms): 63 to 292 s each on 16 vCPUs (AMD EPYC, Intel Xeon).", "search for the step's paths with the learned potential PET-MAD and D3(BJ), 2 runs (81 atoms): 1,038 to 1,855 s each on 16 vCPUs (AMD EPYC).", "starts for a second search with the learned potential PET-MAD and D3(BJ), 2 runs (81 atoms): 169 to 195 s each on 8 vCPUs (AMD EPYC).", "searches for saddles and their ends with a learned potential, and not DFT, 2 runs (81 atoms): 18 to 35 s each on one shared H100.", "r²SCAN+rVV10 relaxation of a molecule in the DFT code, with the learned potential PET-MAD choosing the steps (1 atoms): 36 s on 8 vCPUs (AMD EPYC).", "r²SCAN+rVV10 single point of a molecule in the DFT code, with a search for lower electronic states (1 atoms): 39 s on 8 vCPUs (AMD EPYC).", "r²SCAN+rVV10 search for saddles and their ends in the DFT code, with the learned potential PET-MAD choosing the steps, 2 runs (81 atoms): 344 to 1,968 s each on 16 vCPUs (AMD EPYC).", "search for the lowest product with the learned potential PET-MAD and D3(BJ) (81 atoms): 250 s on 16 vCPUs (AMD EPYC).", "rev-vdW-DF2 single point of a molecule in the DFT code, with a search for lower electronic states (1 atoms): 11 s on 8 vCPUs (AMD EPYC).", "RPBE single point of a molecule in the DFT code, with a search for lower electronic states (1 atoms): 8 s on 8 vCPUs (AMD EPYC).", "HSE06-D3(BJ) single point of a molecule in the DFT code, with a search for lower electronic states (1 atoms): 8 s on 8 vCPUs (AMD EPYC).", "ωB97M-V single point of a molecule in the DFT code, with a search for lower electronic states (1 atoms): 20 s on 8 vCPUs (AMD EPYC).", "rev-vdW-DF2 single point, with a search for lower electronic states, 4 runs (80 to 81 atoms): 45 to 118 s each on 16 vCPUs (AMD EPYC, Intel Xeon).", "RPBE single point, with a search for lower electronic states, 4 runs (80 to 81 atoms): 37 to 106 s each on 16 vCPUs (AMD EPYC, Intel Xeon).", "HSE06-D3(BJ) single point, with a search for lower electronic states, 3 runs (80 to 81 atoms): 14 to 27 s each on one H200.", "ωB97M-V single point, with a search for lower electronic states, 2 runs (80 to 81 atoms): 28 to 32 s each on one H200.", "r²SCAN+rVV10 force constants by finite differences in the DFT code, 5 runs (80 to 81 atoms): 180 to 1,031 s each on 16 vCPUs (AMD EPYC, Intel Xeon).", "r²SCAN+rVV10 force constants by finite differences in the DFT code (1 atoms): 29 s on 8 vCPUs (AMD EPYC).", "single points of a molecule or a capped cluster in HSE06-D3(BJ), ωB97M-V, r²SCAN+rVV10, in a triple-zeta basis, in the DFT code, 5 runs (1 to 26 atoms): 4 to 109 s each on 8 vCPUs (AMD EPYC, Intel Xeon).", "CCSD(T) of a molecule or a capped cluster in a triple-zeta basis, with MP2 in a quadruple-zeta one, in the DFT code, 4 runs (23 to 26 atoms): 106 to 493 s each on 32 vCPUs (AMD EPYC, Intel Xeon).", "CCSD(T) of a molecule or a capped cluster in a triple-zeta basis, with MP2 in a quadruple-zeta one, in the DFT code (1 atoms): 3 s on 8 vCPUs (AMD EPYC).", "search for open lines to the bond with the learned potential PET-MAD and D3(BJ) (81 atoms): 328 s on 16 vCPUs (AMD EPYC).", "r²SCAN+rVV10 search for a direct attack in the DFT code, with the learned potential PET-MAD choosing the steps, 5 runs (81 atoms): 527 to 1,090 s each on 16 vCPUs (Intel Xeon).", "first guesses at the step's saddles with the learned potential PET-MAD and D3(BJ) (81 atoms): 210 s on 16 vCPUs (AMD EPYC).", "relaxations with a learned potential, and not DFT (81 atoms): 12 s on one shared H100.", "checks of the proposed structures with the learned potential PET-MAD and D3(BJ) (81 atoms): 18 s on 8 vCPUs (AMD EPYC).", "search for an intact product with the learned potential PET-MAD and D3(BJ) (81 atoms): 333 s on 16 vCPUs (AMD EPYC).", "HSE06-D3(BJ) single point, with a search for lower electronic states (81 atoms): 328 s on 16 vCPUs (Intel Xeon).", "ωB97M-V single point, with a search for lower electronic states (81 atoms): 2,381 s on 16 vCPUs (Intel Xeon)."]}